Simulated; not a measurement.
{"formula": "V2AlC", "space_group": "P6_3/mmc", "property": "dilute substitutional solute", "of": {"solute": "Fe"}, "method": {"name": "r²SCAN supercell, relaxed in a fixed cell and corrected for its strain", "program": "dft", "known_error": "In pure non-magnetic metals, plain r²SCAN missed 22 measured heats of solution by 0.13 eV on average and up to 0.5, 32 changes of volume by 0.6 Å³ and up to 3.8, with transition metals' the worst, and 18 bindings with a vacancy by 0.07 eV and up to 0.2, and all three heats at saturation were 0.3 to 0.7 eV too high; no compound was checked."}, "notes": ["One atom of Fe took the place of one of Al or V or C in a supercell of 96 atoms that repeats every 10.0 Å, and the atoms were relaxed in the fixed cell. Each of three unlike sites was calculated.", "No site between the atoms was calculated. Each relaxation kept its starting symmetry, so a lower form with less would have been missed. Zero-point motion and the entropy of vibrations are left out."], "structure": {"cell": {"a": 2.885, "c": 13.116}, "sites": [["V", "4f", "1/3", "2/3", 0.5856], ["Al", "2c", "1/3", "2/3", 0.25], ["C", "2a", 0, 0, 0]], "relaxed_in": "r²SCAN", "starting_structure": "a calculated one from the Materials Project"}, "values": {"replaces": "Al", "heat_of_solution_from_its_element_eV": 0.43, "chemical_potential_of_the_replaced_atom_for_that_heat_from_its_element_eV": -0.67, "heat_of_solution_at_saturation_eV": 0.51, "change_of_volume_Å3_per_solute_atom": -1.4, "solute_moment_μB": 3.0}, "ground_state": {"method": "r²SCAN", "program": "dft", "energy_above_hull_meV_per_atom": 0, "magnetic_order": "none"}, "notes_on_the_results": {"notes": ["Its heat of solution on Al is 0.43 eV, counted from ferromagnetic bcc Fe (space group Im-3m). That is for the growth of the host that favours the solute most, with a chemical potential, counted from the element at 0 K, of −0.67 eV for Al, in equilibrium with solid V₂C from the Materials Project. It would be 0.65 eV on V and 4.59 eV on C, in the growth that favours each. So those differences aren't site preferences. In a growth in which the host is poorest in Al, the Fe prefers the site of Al to that of V by 0.94 eV. In a growth in which the host is poorest in V, the Fe prefers the site of V to that of Al by 0.29 eV. In a growth in which the host is poorest in C, the Fe prefers the site of Al to that of V by 0.53 eV. At saturation the heat on Al is 0.51 eV, with chemical potentials, counted from the elements at 0 K, of −0.08 eV for Fe and −0.67 eV for Al, in equilibrium with solid V₁₂Al₃C₈ from the Materials Project, solid V₂C from the Materials Project and solid Fe₂VAl from the Materials Project. The higher that is, the less dissolves. r²SCAN puts the magnetic metal Fe too low in energy beside many of its compounds, so a heat that is counted from it may be some tenths of an eV too high, above all where the solute loses its moment.", "Relaxing moves the nearest atoms: 6 V by 0.01 Å inwards on average; 6 Al by 0.06 Å inwards on average. By the cell's stress and the host's bulk modulus, each atom of Fe would shrink the crystal by 1.4 Å³, or 12% of a mean atom's volume. The Fe has a moment of 2.97 μB. A real solute's may fluctuate or be screened, which this calculation can't show, and its size and heat depend on it. The cell has a net moment of 3.15 μB, along the solute's."]}, "run_times": {"this_property": ["Choice of a supercell: 2 s on 16 vCPUs (Intel Xeon).", "r²SCAN single point, 3 runs (8 atoms, 2,160 k-points): 7 to 13 s each on 4 vCPUs, summing to 32 s.", "r²SCAN single point, 6 runs (96 atoms, spin-polarised): from 1.7 min (18 k-points) to 8.6 min (180 k-points) on 16 vCPUs (AMD EPYC), summing to 27 min.", "r²SCAN relaxation in a fixed cell, 9 runs (96 atoms, 18 k-points): from 36 s (4 steps) to 3.7 min (spin-polarised, 7 steps) on 16 vCPUs (AMD EPYC), summing to 14 min.", "Together these used 11 vCPU-hours.", "Its runs, timed or not, include those on the perfect crystal, but not any shared ones behind its elements' energies and its competing phases."]}}